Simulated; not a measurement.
{"formula": "Ba2NiAu", "space_group": "Amm2", "property": "orbital make-up of the electronic states", "method": {"name": "r²SCAN, with Löwdin's projections of the states", "program": "our DFT code", "known_error": "In our tests on 61 crystals, our DFT code and VASP agreed within 0.05 eV on a centre and 1 point on a share nine times in ten, but another choice of orbitals often changes a share by 10 to 60% of itself, and typically moves a centre by 0.1 eV, or by 0.3 for an early metal's d and 0.7 for a metal's p."}, "notes": ["Our DFT code projects the states on free atoms' orbitals, made orthogonal by Löwdin's method, and our own script averages over energy, so counts and shares are approximate.", "A shell's centre is the mean energy of the middle 80% of its filled states, over all its element's atoms, and its marks are the means around their 10% and 90% points. Its count includes its share of the bonds, so a formally empty shell has one too.", "Energies are from the Fermi level, and states are counted down to −12 eV, or −17 for Ba 5p. A shell may have gaps between its marks, so its centre is a mean and needn't be a level. Weight in a distant band can pull a mark far out, and the centre too.", "Densities of states are of both spins, and are converged to about 5%, except beside narrow peaks and in dips. Those at the Fermi level are averaged over about 0.1 eV, so beside a steep edge they take in its tail.", "The rest of the states lies in shells that aren't named, such as most elements' outer s, or in no orbital, as between the atoms. Most metals' empty p shells aren't projected on, so their neighbours' counts and shares take in part of that weight.", "The empty d shell of Ba is projected on for the shares, and not for the counts.", "The d shell of Ba is wide enough to take in part of the neighbours' states, so its weight at the Fermi level can be too high.", "These states are calculated without spin–orbit coupling, which would split Au 5d and Ba 5p."], "values": {"filled_shells": {"Ba 5p": {"electrons_per_atom": 6.0, "centre_eV": -14.23, "lower_mark_eV": -14.6, "upper_mark_eV": -14.0}, "Ni 3d": {"electrons_per_atom": 9.2, "centre_eV": -1.1, "lower_mark_eV": -1.5, "upper_mark_eV": -0.7}, "Au 5d": {"electrons_per_atom": 9.8, "centre_eV": -4.82, "lower_mark_eV": -5.1, "upper_mark_eV": -4.5}}, "states_at_the_fermi_level_per_eV_per_atom": 0.68, "mean_states_per_eV_per_atom_in_ranges_from_the_fermi_level": {"−1.5 to 0 eV": 1.84, "−0.3 to 0 eV": 0.57, "0 to 0.3 eV": 0.78, "0 to 1.5 eV": 1.07}, "shares_at_the_fermi_level_percent": {"Ba 5d": 49, "Ni 3d": 19, "Au 5d": 2, "the rest": 30}, "states_at_the_fermi_level_per_eV_per_atom_of_its_element": {"Ba 5d": 0.66, "Ni 3d": 0.5, "Au 5d": 0.058}}, "structure": {"cell": {"a": 4.614, "b": 4.573, "c": 11.992}, "sites": [["Ba", "2a", 0, 0, 0], ["Ba", "2b", 0.5, 0, 0.2779], ["Ni", "2a", 0, 0, 0.685], ["Au", "2b", 0.5, 0, 0.5786]], "relaxed_in": "r²SCAN", "starting_structure": "a calculated one from the Alexandria database"}, "ground_state": {"method": "r²SCAN", "program": "our DFT code", "energy_above_hull_meV_per_atom": 113, "magnetic_order": "none"}, "notes_on_the_results": {"notes": ["Within 1.5 eV of the Fermi level the density of states, per eV and atom and averaged over about 0.1 eV, is highest (4.41) at −1.05 eV. It stays above half of that from −1.38 to −0.88 eV. Within 1.5 eV of the Fermi level it is lowest (0.30) at −0.45 eV."]}, "run_times": {"this_property": ["Our DFT code, r²SCAN single point with density of states, 2 runs (4 atoms, 8×8×8 k-mesh, 3,150-point k-mesh for the density of states): 30 to 32 s each on 16 vCPUs (Intel Xeon).", "Of these, the runs added for the analysis of the shells (methods run: r²SCAN) used 8.0 vCPU-minutes.", "Of these, the runs added for the analysis of the Fermi level (methods run: r²SCAN) used 8.5 vCPU-minutes.", "A calculation may also rest on runs that weren't added for it."]}}